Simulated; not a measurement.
{"case": "Cu as an interstitial at the interface of Al₀.₂₅Ga₀.₇₅As on GaAs(001)", "method": "The results below are calculated by density functional theory, and not measured. Each follows the name of its functional. The learned potential PET-MAD relaxed 85 starting structures. From its lowest, the roomiest holes and displacements of the best, r²SCAN in our DFT code (PAW, 500 eV, Gaussian smearing of 0.1 eV) relaxed 37 to 0.02 eV/Å on a shifted 3×3 k-mesh, and gave the listed sites' values on 7×7. The cell keeps the clean superlattice's size. HSE06, also in our DFT code, ran on the whole cell at r²SCAN's structures. Its value is its difference from r²SCAN on 2×2, added to r²SCAN's. Taking that on 2×2 with another shift instead moves the energies and shifts that are given by up to 0.01 eV. Band edges are the bulk crystal's in the same functional, placed in the cell by the potential at its atoms. For the lower density, only each region's lowest site, and any undistorted rival of a distorted one, were relaxed again by r²SCAN in a wider cell, with spin where they had it and values on 4×4. The meshes leave a change of under about 0.03 eV between the densities unresolved. A site has spin only where a moment is given. Nothing has spin–orbit coupling.", "check_against_measurements": "Eight partition energies, of B, P and As between Si or Ge and SiGe and of Be and Zn at junctions on GaAs and InP, were compared with values worked out from measured concentrations, after scaling to the measured alloy where that differed. r²SCAN had the preferred side right in all eight and missed them by 0.05 eV (root mean square), and HSE06 by 0.07 eV, against 0.12 eV for guessing no preference. Arsenic was tested only against Ge, and the values on Si are means over two ordered alloys, of which that with 25% Ge gave P no preference. No measurement tested the segregation energies to the interface itself, the shifts, the offsets, any interstitial, any other dopant or host, or any other sort of junction.", "numerical_checks": "In 13 cases at such junctions, r²SCAN single points in VASP came within 0.02 eV of our DFT code's for one segregation energy each and any shift, and a finer k-mesh moved those by up to 0.02 eV. A longer search found no lower site for that energy. In eight more, with Li, Na, Cu, Br, Tl, Pb, Sc and Cd, r²SCAN in VASP came within 0.03 eV.", "limits": "This is one ordered interface at 0 K, with one dopant atom in each cell. It has no steps, dislocations, vacancies, clusters or second phases, which can dominate a real sample, and nothing tests whether so much of the dopant would dissolve.", "interface": "Calculated figures here are r²SCAN's, unless another method is named. The cell is a coherent (001) superlattice of 28 Å of GaAs and 28 Å of Al₀.₂₅Ga₀.₇₅As, in the zinc-blende structure, at r²SCAN's lattice constant of GaAs (a = 5.667 Å). The Al₀.₂₅Ga₀.₇₅As has under 0.1% of strain. The Al₀.₂₅Ga₀.₇₅As is an ordered stand-in for the random alloy, in which every As has one Al and three Ga neighbours. Its cation planes are alternately half Al and pure Ga, and the boundary is taken at the plane of Ga before the first with Al. The atoms and the period were relaxed in r²SCAN from the ideal lattice's sites. No intermixed or stepped interface was tried, and there are no dislocations.", "definitions": "The segregation energy is that of the cell with Cu on the lowest site found at the interface, less that with it on the lowest found in one side's interior, both as an interstitial. It is negative where the dopant prefers the interface, which reaches from about 3.5 Å under the boundary to 3.5 Å over it. The boundary is the height at which GaAs, below, meets Al₀.₂₅Ga₀.₇₅As. The energies in sites count from that lowest site at the interface. Every cell is neutral and has one dopant, so in an interior too the dopants form a sheet. Its carriers can pass to the other side, 1 to 2 nm away, so that reference isn't a bulk crystal's at a set Fermi level. The shift is the rise that the dopant gives to the bands of Al₀.₂₅Ga₀.₇₅As against those of GaAs, from the electrostatic potential at each side's deep atoms, followed along its slope to the boundary. Only one of the cell's two interfaces is doped. An offset is the edge of Al₀.₂₅Ga₀.₇₅As less that of GaAs. It wasn't tried in place of As, Ga or Al, where it may lie lower.", "dopant_density_in_1e14_per_cm2": 1.56, "segregation_energy_eV": {"from the interior of GaAs": {"r2SCAN": -0.11, "HSE06": -0.09}, "from the interior of Al₀.₂₅Ga₀.₇₅As": {"r2SCAN": 0.0, "HSE06": 0.0}}, "band_offset_shift_eV": {"r2SCAN": null, "HSE06": null}, "lowest_site_at_the_interface": {"relaxed_in": "r2SCAN", "place": "the interface", "sort": "as an interstitial", "height_over_the_boundary_A": 2.8, "neighbours": "4 As at 2.50 to 2.51 Å, 2 Al at 2.82 Å and 4 Ga at 2.87 to 2.88 Å"}, "partition_energy_eV": {"inside Al₀.₂₅Ga₀.₇₅As less inside GaAs": {"r2SCAN": -0.11, "HSE06": -0.1}}, "band_offsets_eV": {"r2SCAN": {"clean": {"valence": -0.13, "conduction": 0.21}}, "HSE06": {"clean": {"valence": -0.13, "conduction": 0.19}}}, "at_a_lower_density_in_r2SCAN": {"dopant_density_in_1e14_per_cm2": 0.78, "segregation_energy_eV": {"from the interior of GaAs": -0.08, "from the interior of Al₀.₂₅Ga₀.₇₅As": 0.0}, "band_offset_shift_eV": null, "neighbours_at_the_interface": "4 As at 2.51 Å, 2 Al at 2.83 to 2.84 Å and 4 Ga at 2.86 to 2.88 Å"}, "sites": [{"relaxed_in": "r2SCAN", "place": "the interior of GaAs", "sort": "as an interstitial", "height_over_the_boundary_A": -15.4, "neighbours": "4 Ga at 2.47 to 2.68 Å and 3 As at 2.60 to 2.71 Å", "counts_as_the_interface": false, "energy_eV": {"r2SCAN": 0.24}}, {"relaxed_in": "r2SCAN", "place": "the interior of GaAs", "sort": "as an interstitial", "height_over_the_boundary_A": -14.2, "neighbours": "4 As at 2.50 Å and 6 Ga at 2.86 to 2.87 Å", "counts_as_the_interface": false, "energy_eV": {"r2SCAN": 0.11, "HSE06": 0.09}}, {"relaxed_in": "r2SCAN", "place": "the interface", "sort": "as an interstitial", "height_over_the_boundary_A": -2.8, "neighbours": "4 As at 2.50 Å and 6 Ga at 2.85 to 2.87 Å", "counts_as_the_interface": true, "energy_eV": {"r2SCAN": 0.11}, "band_offset_shift_eV": {"r2SCAN": null}}, {"relaxed_in": "r2SCAN", "place": "the interface", "sort": "as an interstitial", "height_over_the_boundary_A": 0.1, "neighbours": "4 As at 2.48 to 2.53 Å, 1 Al at 2.76 Å and 5 Ga at 2.86 to 2.94 Å", "counts_as_the_interface": true, "energy_eV": {"r2SCAN": 0.05, "HSE06": 0.04}, "band_offset_shift_eV": {"r2SCAN": null, "HSE06": null}}, {"relaxed_in": "r2SCAN", "place": "the interface", "sort": "as an interstitial", "height_over_the_boundary_A": 1.3, "neighbours": "3 Ga at 2.46 to 2.49 Å, 3 As at 2.60 to 2.73 Å and 1 Al at 2.66 Å", "counts_as_the_interface": true, "energy_eV": {"r2SCAN": 0.15}, "band_offset_shift_eV": {"r2SCAN": null}}, {"relaxed_in": "r2SCAN", "place": "the interface", "sort": "as an interstitial", "height_over_the_boundary_A": 2.8, "neighbours": "4 As at 2.50 to 2.51 Å, 2 Al at 2.82 Å and 4 Ga at 2.87 to 2.88 Å", "counts_as_the_interface": true, "energy_eV": {"r2SCAN": 0.0, "HSE06": 0.0}, "band_offset_shift_eV": {"r2SCAN": null, "HSE06": null}}, {"relaxed_in": "r2SCAN", "place": "the interior of Al₀.₂₅Ga₀.₇₅As", "sort": "as an interstitial", "height_over_the_boundary_A": 14.2, "neighbours": "4 As at 2.50 to 2.51 Å, 2 Al at 2.82 to 2.83 Å and 4 Ga at 2.87 to 2.88 Å", "counts_as_the_interface": false, "energy_eV": {"r2SCAN": 0.0, "HSE06": 0.0}}], "change_in_an_electrons_potential_energy": {"about": "In r²SCAN, with the dopant on that lowest site: the median over the other atoms in slices of 4 Å, against the deep atoms of GaAs.", "height_over_the_boundary_A": [-26, -22, -18, -14, -10, -6, -1, 2, 6, 10, 14, 18, 22, 26, 28], "eV": [0.02, 0.02, 0.01, 0.0, -0.02, -0.06, -0.14, -0.23, -0.15, -0.07, -0.03, 0.0, 0.01, 0.02, 0.02]}, "why_null": ["For r²SCAN's shift, HSE06's shift, the lower density's shift and a shift in sites: the doped cell has a partly filled band or bent bands, so that the shift depends on where it's read."], "structures": {"about": "Cartesian positions in Å, both relaxed in r²SCAN. The doped one has the lowest site at the interface, and began from PET-MAD's relaxed structure. Atoms count from 1.", "cell": [[8.0147, 0.0, 0.0], [0.0, 8.0147, 0.0], [0.0, 0.0, 56.6979]], "boundary_z": 27.62, "clean": ["As 4.007 2.005 0.701", "As -0.001 6.013 0.701", "As 4.007 6.010 0.701", "As -0.001 2.002 0.701", "Ga -0.001 0.000 2.118", "Ga 4.007 4.007 2.118", "Ga 4.007 0.000 2.116", "Ga 0.000 4.007 2.116", "As 2.004 0.000 3.534", "As 6.011 4.007 3.534", "As 6.010 0.000 3.534", "As 2.003 4.007 3.534", "Ga 2.004 2.003 4.951", "Ga 6.011 6.011 4.951", "Ga 2.004 6.011 4.951", "Ga 6.011 2.004 4.951", "As 4.008 2.003 6.367", "As 0.000 6.011 6.368", "As 4.007 6.010 6.368", "As 0.000 2.003 6.367", "Ga 0.000 0.000 7.784", "Ga 4.007 4.007 7.784", "Ga 4.007 0.000 7.784", "Ga 0.000 4.007 7.784", "As 2.004 0.000 9.201", "As 6.011 4.007 9.201", "As 6.011 0.000 9.201", "As 2.004 4.007 9.201", "Ga 2.004 2.003 10.618", "Ga 6.011 6.011 10.618", "Ga 2.003 6.011 10.618", "Ga 6.011 2.004 10.618", "As 4.007 2.004 12.035", "As 0.000 6.011 12.035", "As 4.007 6.011 12.035", "As 0.000 2.004 12.034", "Ga -0.001 0.000 13.451", "Ga 4.007 4.008 13.451", "Ga 4.007 0.000 13.452", "Ga -0.001 4.007 13.451", "As 2.003 0.001 14.868", "As 6.010 4.008 14.868", "As 6.010 0.001 14.868", "As 2.003 4.008 14.868", "Ga 2.003 2.004 16.284", "Ga 6.010 6.012 16.285", "Ga 2.003 6.012 16.285", "Ga 6.010 2.005 16.284", "As 4.006 2.004 17.701", "As -0.001 6.012 17.701", "As 4.006 6.012 17.701", "As -0.001 2.005 17.701", "Ga -0.001 0.001 19.118", "Ga 4.006 4.008 19.118", "Ga 4.006 0.001 19.119", "Ga -0.001 4.008 19.118", "As 2.002 0.001 20.535", "As 6.009 4.008 20.535", "As 6.009 0.001 20.535", "As 2.002 4.008 20.535", "Ga 2.002 2.004 21.952", "Ga 6.009 6.011 21.952", "Ga 2.002 6.012 21.952", "Ga 6.010 2.004 21.952", "As 4.006 2.004 23.368", "As -0.002 6.011 23.368", "As 4.005 6.012 23.368", "As -0.002 2.005 23.368", "Ga -0.001 0.001 24.784", "Ga 4.006 4.008 24.784", "Ga 4.006 0.000 24.786", "Ga -0.001 4.008 24.786", "As 2.001 0.000 26.201", "As 6.008 4.007 26.201", "As 6.011 0.000 26.201", "As 2.004 4.007 26.201", "Ga 2.003 2.003 27.618", "Ga 6.010 6.011 27.618", "Ga 2.003 6.011 27.618", "Ga 6.010 2.003 27.618", "As 4.007 2.003 29.037", "As 0.000 6.011 29.037", "As 4.007 6.011 29.037", "As -0.001 2.003 29.037", "Al 0.000 0.000 30.454", "Al 4.008 4.007 30.453", "Ga 4.007 0.000 30.456", "Ga -0.001 4.007 30.456", "As 2.001 -0.001 31.872", "As 6.009 4.006 31.872", "As 6.013 -0.001 31.872", "As 2.006 4.006 31.872", "Ga 2.004 2.003 33.291", "Ga 6.011 6.010 33.291", "Ga 2.004 6.010 33.291", "Ga 6.011 2.003 33.291", "As 4.008 2.004 34.710", "As 0.000 6.012 34.710", "As 4.008 6.009 34.710", "As 0.000 2.002 34.710", "Al 0.000 0.000 36.127", "Al 4.007 4.007 36.127", "Ga 4.007 0.000 36.127", "Ga 0.000 4.007 36.127", "As 2.003 0.000 37.544", "As 6.010 4.007 37.545", "As 6.013 0.000 37.544", "As 2.006 4.007 37.544", "Ga 2.004 2.004 38.964", "Ga 6.011 6.011 38.964", "Ga 2.004 6.011 38.964", "Ga 6.011 2.003 38.964", "As 4.008 2.005 40.383", "As 0.000 6.013 40.383", "As 4.008 6.010 40.383", "As 0.000 2.002 40.383", "Al 0.000 0.000 41.800", "Al 4.007 4.008 41.800", "Ga 4.007 0.000 41.800", "Ga -0.001 4.007 41.800", "As 2.002 0.001 43.217", "As 6.009 4.008 43.217", "As 6.012 0.001 43.217", "As 2.005 4.008 43.217", "Ga 2.003 2.004 44.636", "Ga 6.010 6.011 44.637", "Ga 2.003 6.012 44.636", "Ga 6.010 2.004 44.636", "As 4.006 2.006 46.056", "As -0.001 6.013 46.056", "As 4.006 6.010 46.055", "As -0.001 2.003 46.055", "Al -0.001 0.000 47.473", "Al 4.006 4.008 47.473", "Ga 4.006 0.001 47.472", "Ga -0.001 4.008 47.472", "As 2.001 0.001 48.890", "As 6.008 4.008 48.890", "As 6.011 0.001 48.890", "As 2.003 4.008 48.890", "Ga 2.002 2.005 50.309", "Ga 6.010 6.012 50.309", "Ga 2.002 6.012 50.309", "Ga 6.010 2.004 50.309", "As 4.006 2.007 51.728", "As -0.001 6.014 51.728", "As 4.006 6.010 51.728", "As -0.001 2.002 51.728", "Al -0.001 0.001 53.147", "Al 4.006 4.008 53.147", "Ga 4.006 0.001 53.144", "Ga -0.001 4.008 53.144", "As 2.003 0.000 54.563", "As 6.010 4.008 54.563", "As 6.010 0.001 54.563", "As 2.003 4.007 54.563", "Ga 2.003 2.004 55.982", "Ga 6.010 6.011 55.982", "Ga 2.003 6.011 55.982", "Ga 6.011 2.004 55.982"], "doped": ["As 4.005 1.992 0.735", "As -0.003 5.999 0.735", "As 4.005 5.996 0.735", "As -0.003 1.988 0.735", "Ga -0.003 -0.014 2.148", "Ga 4.005 3.994 2.148", "Ga 4.005 -0.014 2.146", "Ga -0.003 3.994 2.146", "As 2.001 -0.014 3.561", "As 6.009 3.994 3.561", "As 6.008 -0.014 3.561", "As 2.000 3.994 3.561", "Ga 2.001 1.990 4.974", "Ga 6.008 5.997 4.974", "Ga 2.001 5.997 4.974", "Ga 6.008 1.990 4.974", "As 4.005 1.990 6.388", "As -0.003 5.997 6.387", "As 4.005 5.997 6.387", "As -0.003 1.990 6.388", "Ga -0.003 -0.014 7.801", "Ga 4.005 3.994 7.801", "Ga 4.005 -0.014 7.800", "Ga -0.003 3.994 7.800", "As 2.001 -0.014 9.214", "As 6.009 3.993 9.215", "As 6.009 -0.014 9.215", "As 2.001 3.993 9.214", "Ga 2.002 1.989 10.626", "Ga 6.009 5.997 10.628", "Ga 2.002 5.997 10.627", "Ga 6.009 1.989 10.627", "As 4.005 1.989 12.040", "As -0.002 5.997 12.042", "As 4.005 5.997 12.042", "As -0.002 1.989 12.040", "Ga -0.001 -0.014 13.454", "Ga 4.005 3.992 13.454", "Ga 4.005 -0.014 13.454", "Ga -0.001 3.992 13.454", "As 2.002 -0.014 14.869", "As 6.009 3.991 14.867", "As 6.009 -0.013 14.867", "As 2.002 3.992 14.869", "Ga 2.002 1.989 16.284", "Ga 6.010 5.996 16.276", "Ga 2.002 5.996 16.281", "Ga 6.010 1.989 16.282", "As 4.007 1.989 17.698", "As -0.004 5.996 17.691", "As 4.009 5.997 17.691", "As -0.003 1.989 17.698", "Ga -0.004 -0.018 19.107", "Ga 4.009 3.996 19.107", "Ga 4.009 -0.018 19.108", "Ga -0.003 3.996 19.108", "As 2.002 -0.021 20.516", "As 6.010 3.995 20.528", "As 6.010 -0.017 20.528", "As 2.003 3.999 20.516", "Ga 2.003 1.989 21.913", "Ga 6.010 5.997 21.946", "Ga 2.003 5.997 21.939", "Ga 6.011 1.989 21.938", "As 3.995 1.987 23.339", "As 0.003 5.998 23.362", "As 4.003 5.996 23.361", "As 0.012 1.991 23.339", "Ga 0.011 -0.001 24.761", "Ga 3.995 3.980 24.761", "Ga 3.997 -0.005 24.763", "Ga 0.009 3.984 24.763", "As 2.002 -0.006 26.201", "As 6.008 3.958 26.155", "As 6.013 0.022 26.154", "As 2.003 3.985 26.201", "Ga 2.002 1.989 27.627", "Ga 6.013 5.998 27.506", "Ga 2.004 5.996 27.609", "Ga 6.010 1.990 27.616", "As 4.007 2.007 29.048", "As -0.039 5.987 29.035", "As 4.048 6.007 29.033", "As -0.003 1.973 29.048", "Al 0.007 -0.022 30.485", "Al 3.998 4.002 30.484", "Ga 4.034 0.016 30.486", "Ga -0.029 3.964 30.487", "As 2.009 0.029 31.937", "As 5.992 3.993 31.921", "As 6.027 -0.012 31.921", "As 1.996 3.954 31.936", "Ga 2.002 1.993 33.470", "Ga 6.009 5.998 33.344", "Ga 2.001 5.998 33.362", "Ga 6.010 1.991 33.353", "As 4.044 1.991 34.820", "As -0.010 5.999 34.772", "As 4.014 5.997 34.771", "As -0.040 1.990 34.820", "Al -0.013 -0.023 36.210", "Al 4.018 4.004 36.210", "Ga 4.017 -0.025 36.214", "Ga -0.013 4.005 36.214", "As 2.000 -0.017 37.611", "As 6.007 4.007 37.635", "As 6.013 -0.026 37.634", "As 2.005 3.998 37.611", "Ga 2.003 1.990 39.030", "Ga 6.010 5.998 39.064", "Ga 2.002 5.998 39.038", "Ga 6.010 1.991 39.037", "As 4.004 1.991 40.450", "As 0.006 5.999 40.463", "As 3.999 5.996 40.463", "As 0.001 1.989 40.450", "Al 0.002 -0.010 41.871", "Al 4.003 3.991 41.871", "Ga 4.002 -0.011 41.872", "Ga 0.002 3.991 41.872", "As 2.000 -0.011 43.288", "As 6.008 3.992 43.281", "As 6.011 -0.012 43.281", "As 2.004 3.991 43.288", "Ga 2.002 1.990 44.706", "Ga 6.009 5.997 44.697", "Ga 2.002 5.997 44.701", "Ga 6.009 1.990 44.700", "As 4.007 1.992 46.118", "As -0.003 5.999 46.115", "As 4.006 5.996 46.115", "As -0.004 1.988 46.118", "Al -0.003 -0.014 47.530", "Al 4.006 3.994 47.530", "Ga 4.006 -0.014 47.530", "Ga -0.003 3.994 47.530", "As 2.000 -0.014 48.943", "As 6.007 3.994 48.944", "As 6.010 -0.014 48.944", "As 2.003 3.994 48.943", "Ga 2.001 1.990 50.359", "Ga 6.008 5.997 50.361", "Ga 2.001 5.997 50.359", "Ga 6.008 1.990 50.360", "As 4.004 1.992 51.775", "As -0.002 5.999 51.776", "As 4.004 5.995 51.776", "As -0.002 1.988 51.775", "Al -0.003 -0.014 53.190", "Al 4.004 3.994 53.190", "Ga 4.004 -0.014 53.188", "Ga -0.003 3.994 53.188", "As 2.001 -0.014 54.603", "As 6.008 3.994 54.603", "As 6.008 -0.014 54.603", "As 2.001 3.994 54.603", "Ga 2.001 1.990 56.019", "Ga 6.008 5.997 56.019", "Ga 2.001 5.997 56.019", "Ga 6.008 1.990 56.019", "Cu 2.006 6.001 30.489"]}, "run_times": ["r²SCAN relaxation in our DFT code, 32 runs (160 to 161 atoms): 256 to 1,072 s each on 16 vCPUs (AMD EPYC, Intel Xeon).", "search of the dopant's sites with the learned potential PET-MAD (160 atoms): 318 s on 16 vCPUs (AMD EPYC).", "r²SCAN relaxation in our DFT code, 10 runs (161 to 321 atoms): 217 to 850 s each on 32 vCPUs (AMD EPYC).", "r²SCAN single point in our DFT code, 14 runs (160 to 161 atoms): 280 to 584 s each on 32 vCPUs (AMD EPYC, Intel Xeon).", "HSE06 single point in our DFT code, 10 runs (160 to 161 atoms): 171 to 268 s each on 32 vCPUs (AMD EPYC).", "r²SCAN single point in our DFT code, 10 runs (160 to 161 atoms): 90 to 154 s each on 16 vCPUs (AMD EPYC).", "r²SCAN single point in our DFT code, 4 runs (320 to 321 atoms): 337 to 543 s each on 60 vCPUs (AMD EPYC, Intel Xeon).", "r²SCAN band edges of a bulk crystal in our DFT code, 4 runs (2 to 8 atoms): 2 to 15 s each on 16 vCPUs (AMD EPYC).", "HSE06 band edges of a bulk crystal in our DFT code, 2 runs (2 to 8 atoms): 8 to 34 s each on 16 vCPUs (AMD EPYC)."]}